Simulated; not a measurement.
{"formula": "Ag2SnGeS4", "space_group": "Pmn2_1", "property": "band gap", "method": {"name": "HSE06, without phonons or spin–orbit coupling, but for the values that name the coupling", "program": "dft", "known_error": "In our tests on 80 compounds of Cu or Ag, HSE06 missed the measured gap by 0.35 eV on average, and was usually too narrow."}, "notes": ["HSE06's band edges were sought on its k-mesh, at points where the ground state's bands lie at or near their edges, and where its own levels pointed to a narrower gap. So a place that symmetry doesn't fix is usually taken from those bands, and is only rough.", "The change that spin–orbit coupling makes to the gap is from HSE06 made self-consistent with it.", "Coordinates of k are in the reciprocal axes of the conventional cell."], "structure": {"cell": {"a": 9.177, "b": 6.549, "c": 6.229}, "sites": [["Ag", "4b", 0.2464, 0.2007, 0], ["Sn", "2a", 0, 0.7357, 0.0324], ["Ge", "2a", 0, 0.3385, 0.4964], ["S", "2a", 0, 0.347, 0.1324], ["S", "2a", 0, 0.663, 0.6123], ["S", "4b", 0.2037, 0.1863, 0.5945]], "relaxed_in": "r²SCAN", "starting_structure": "a calculated one from the Alexandria database"}, "values": {"band_gap_eV": 2.19, "gap_type": "indirect", "valence_top_at": "zone-boundary point k = (0.5, 0.5, 0.5)", "conduction_bottom_at": "near k = (0, 0.5, 0.37)", "least_direct_gap_eV": 2.43, "least_direct_gap_at": "near k = (0.5, 0.38, 0.28)", "band_gap_with_spin_orbit_eV": 2.17, "least_direct_gap_with_spin_orbit_eV": 2.36}, "ground_state": {"method": "r²SCAN", "program": "dft", "energy_above_hull_meV_per_atom": 11, "band_gap_eV": 1.77, "band_gap_with_spin_orbit_eV": 1.75, "magnetic_order": "none"}, "run_times": {"this_property": ["HSE06 single point with band energies, 2 runs (16 atoms): 22 s (18 k-points, bands at 3 k-points) and 48 s (24 k-points, bands at 10 k-points) on 16 vCPUs (AMD EPYC).", "HSE06+SOC single point with band energies (16 atoms, 18 k-points, bands at 3 k-points): 2.1 min on 32 vCPUs (AMD EPYC).", "Together these used 87 vCPU-minutes."]}}